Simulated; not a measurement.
{"formula": "Tl2PbCu(NO2)6", "space_group": "Fmmm", "property": "phonon spectrum", "method": {"name": "harmonic phonons by finite displacements in r²SCAN", "program": "The DFT code for the forces and phonopy 4.13 for the dynamical matrices, with our own scripts for the force constants, their interpolation and the sums", "known_error": "In our tests of r²SCAN on magnetic insulators, mostly with a U, the highest optical frequency at Γ, without any longitudinal shift, was typically 1% from the measured one and at worst 35% (17 crystals), and the entropy, which lacks the spins' part, up to 22% too low (4). Those tests had phonopy's usual interpolation, and not this one, which hasn't been tested against measurement. It's least sure for the softest sound waves, which it can make too stiff or too soft, and so for the displacements, above all in layers, chains or molecules."}, "notes": ["The force constants are from frozen waves at 5 distinct wavevectors, on a superlattice that is at least 14 Å across.", "The LO–TO splitting is from Born charges and ε∞ found by perturbation theory with PBEsol+U, on the crystal as relaxed in PBEsol+U, with a U of 7 eV on Cu, so the longitudinal modes and the highest frequency are less sure than the rest.", "The sums over the modes are given whether or not the crystal survives to each temperature, and leave out anharmonicity, thermal expansion and the spins' part.", "An instability between the calculated wavevectors could be missed, as could a weak one to a uniform strain.", "The Debye temperature is that of a Debye spectrum with the same mean frequency, and can lie far from the usual one, which rests on the sound waves.", "Wavevectors q are in the reciprocal axes of the conventional cell.", "The vibrations are calculated without spin–orbit coupling, which can shift them with such heavy atoms.", "The remaining notes are on the crystal's structure and ground state.", "r²SCAN can choose the wrong magnetic order, or give one to a crystal that really has none."], "caution": "The crystal's structure or ground state is in some doubt; see the notes after the results.", "values": {"has_imaginary_modes": false, "highest_frequency_cm-1": 1391, "optical_frequencies_at_gamma_cm-1": [27, 29, 33, 34, 37, 38, 79, 86, 88, 90, 92, 92, 93, 100, 100, 103, 105, 106, 114, 117, 121, 132, 136, 146, 152, 158, 163, 168, 176, 178, 179, 187, 209, 234, 251, 253, 257, 260, 266, 268, 297, 374, 390, 411, 420, 826, 831, 831, 831, 833, 849, 1267, 1284, 1328, 1330, 1335, 1337, 1347, 1348, 1352, 1353, 1356, 1383], "frequencies_at_zone_boundary_cm-1": {"q = (1, 0, 0)": [19, 24, 29, 32, 33, 44, 44, 51, 51, 82, 83, 86, 87, 90, 92, 96, 96, 99, 102, 106, 108, 122, 124, 125, 129, 131, 137, 148, 154, 156, 157, 174, 175, 187, 205, 207, 243, 247, 252, 259, 260, 263, 265, 295, 374, 389, 413, 421, 826, 830, 832, 834, 835, 846, 1274, 1318, 1329, 1334, 1341, 1344, 1344, 1347, 1348, 1356, 1379, 1391], "q = (0, 1, 0)": [20, 28, 28, 30, 32, 39, 49, 50, 50, 76, 86, 90, 90, 91, 92, 93, 94, 97, 110, 110, 112, 115, 116, 118, 118, 132, 141, 150, 154, 154, 161, 177, 177, 186, 206, 216, 234, 247, 253, 258, 259, 262, 268, 295, 376, 388, 412, 421, 827, 830, 833, 833, 835, 846, 1278, 1313, 1332, 1338, 1341, 1344, 1345, 1348, 1356, 1360, 1374, 1377], "q = (0, 0, 1)": [24, 26, 27, 28, 35, 36, 38, 48, 54, 84, 85, 88, 88, 88, 89, 92, 99, 105, 108, 112, 113, 113, 113, 123, 127, 131, 135, 148, 153, 161, 169, 170, 176, 186, 201, 202, 243, 251, 254, 255, 259, 263, 264, 298, 376, 388, 411, 420, 827, 831, 831, 832, 834, 847, 1271, 1282, 1327, 1330, 1337, 1345, 1348, 1349, 1351, 1377, 1379, 1390], "q = (1/2, 1/2, 1/2)": [26, 28, 28, 30, 33, 36, 58, 60, 70, 73, 79, 86, 91, 92, 95, 98, 98, 99, 105, 108, 114, 120, 121, 125, 131, 135, 141, 141, 150, 153, 159, 161, 172, 184, 192, 219, 235, 241, 253, 258, 263, 270, 275, 306, 376, 389, 412, 421, 826, 827, 831, 836, 842, 844, 1285, 1288, 1329, 1331, 1340, 1345, 1346, 1350, 1357, 1363, 1375, 1379]}, "dispersion_cm-1": {"(ζ, 0, 0)": {"ζ = 0": [0, 0, 0, 27, 29, 33, 37, 38, 44, 79, 88, 90, 91, 92, 93, 100, 100, 103, 105, 106, 114, 115, 117, 121, 132, 136, 146, 152, 158, 163, 168, 176, 178, 179, 187, 216, 234, 251, 253, 260, 262, 266, 268, 303, 374, 390, 411, 420, 826, 831, 831, 831, 838, 849, 1267, 1284, 1328, 1330, 1337, 1346, 1347, 1352, 1353, 1356, 1368, 1383], "ζ = 1/2*": [18, 21, 24, 30, 33, 38, 41, 41, 63, 80, 83, 88, 90, 94, 95, 99, 100, 102, 103, 106, 107, 115, 122, 123, 130, 136, 143, 151, 155, 161, 164, 165, 176, 180, 187, 217, 235, 247, 254, 256, 259, 270, 270, 305, 374, 390, 412, 420, 827, 830, 831, 832, 841, 846, 1271, 1301, 1329, 1331, 1340, 1343, 1347, 1348, 1353, 1356, 1376, 1384], "ζ = 1": [19, 24, 29, 32, 33, 44, 44, 51, 51, 82, 83, 86, 87, 90, 92, 96, 96, 99, 102, 106, 108, 122, 124, 125, 129, 131, 137, 148, 154, 156, 157, 174, 175, 187, 205, 207, 243, 247, 252, 259, 260, 263, 265, 295, 374, 389, 413, 421, 826, 830, 832, 834, 835, 846, 1274, 1318, 1329, 1334, 1341, 1344, 1344, 1347, 1348, 1356, 1379, 1391]}, "(0, ζ, 0)": {"ζ = 0": [0, 0, 0, 27, 29, 33, 34, 37, 45, 79, 86, 88, 90, 91, 93, 100, 100, 103, 105, 106, 114, 117, 117, 121, 132, 136, 147, 152, 158, 163, 168, 176, 178, 179, 187, 209, 234, 251, 257, 260, 266, 266, 268, 297, 374, 390, 411, 420, 826, 831, 831, 833, 835, 849, 1284, 1286, 1328, 1335, 1337, 1344, 1347, 1348, 1352, 1353, 1356, 1383], "ζ = 1/2*": [18, 20, 30, 30, 31, 37, 38, 41, 63, 76, 87, 88, 92, 94, 96, 98, 98, 100, 103, 109, 110, 115, 121, 122, 124, 130, 148, 152, 156, 161, 162, 165, 179, 181, 186, 214, 234, 243, 259, 260, 261, 267, 275, 298, 375, 389, 412, 421, 827, 829, 831, 834, 838, 846, 1281, 1301, 1330, 1336, 1339, 1343, 1346, 1347, 1355, 1359, 1363, 1380], "ζ = 1": [20, 28, 28, 30, 32, 39, 49, 50, 50, 76, 86, 90, 90, 91, 92, 93, 94, 97, 110, 110, 112, 115, 116, 118, 118, 132, 141, 150, 154, 154, 161, 177, 177, 186, 206, 216, 234, 247, 253, 258, 259, 262, 268, 295, 376, 388, 412, 421, 827, 830, 833, 833, 835, 846, 1278, 1313, 1332, 1338, 1341, 1344, 1345, 1348, 1356, 1360, 1374, 1377]}, "(0, 0, ζ)": {"ζ = 0": [0, 0, 0, 27, 29, 33, 34, 38, 45, 79, 86, 88, 90, 91, 92, 96, 100, 103, 105, 106, 113, 114, 121, 132, 136, 146, 147, 152, 158, 168, 176, 178, 179, 180, 187, 209, 234, 251, 253, 257, 260, 266, 268, 297, 374, 390, 411, 420, 827, 831, 831, 831, 833, 849, 1267, 1284, 1328, 1330, 1335, 1344, 1347, 1348, 1352, 1356, 1379, 1383], "ζ = 1/2*": [16, 18, 28, 28, 34, 35, 37, 40, 59, 82, 82, 85, 88, 90, 90, 96, 101, 101, 108, 109, 113, 115, 116, 122, 131, 143, 148, 151, 153, 163, 168, 172, 172, 190, 196, 207, 238, 251, 253, 257, 260, 261, 266, 298, 375, 389, 411, 420, 827, 831, 832, 832, 834, 848, 1269, 1284, 1328, 1330, 1336, 1345, 1347, 1349, 1351, 1367, 1377, 1388], "ζ = 1": [24, 26, 27, 28, 35, 36, 38, 48, 54, 84, 85, 88, 88, 88, 89, 92, 99, 105, 108, 112, 113, 113, 113, 123, 127, 131, 135, 148, 153, 161, 169, 170, 176, 186, 201, 202, 243, 251, 254, 255, 259, 263, 264, 298, 376, 388, 411, 420, 827, 831, 831, 832, 834, 847, 1271, 1282, 1327, 1330, 1337, 1345, 1348, 1349, 1351, 1377, 1379, 1390]}}, "density_of_states": {"bin_width_cm-1": 100, "percent_of_modes": [25, 28, 13, 4, 3, 0, 0, 0, 9, 0, 0, 0, 3, 16]}, "mean_frequency_cm-1": 433, "mean_frequency_by_element_cm-1": {"Tl": 33, "Pb": 71, "Cu": 167, "N": 708, "O": 415}, "debye_temperature_of_the_mean_frequency_K": 831, "widest_gap_cm-1": 418, "branch_groups": [{"branches": 36, "range_cm-1": [0, 220], "kinetic_energy_percent": {"O": 57, "Tl": 17, "N": 13}}, {"branches": 7, "range_cm-1": [234, 275], "kinetic_energy_percent": {"O": 66, "N": 28}}, {"branches": 1, "range_cm-1": [295, 306], "kinetic_energy_percent": {"O": 44, "Cu": 41, "N": 16}}, {"branches": 1, "range_cm-1": [374, 376], "kinetic_energy_percent": {"N": 76, "O": 24}}, {"branches": 1, "range_cm-1": [388, 390], "kinetic_energy_percent": {"N": 77, "O": 22}}, {"branches": 1, "range_cm-1": [411, 413], "kinetic_energy_percent": {"N": 80, "O": 20}}, {"branches": 1, "range_cm-1": [419, 421], "kinetic_energy_percent": {"N": 81, "O": 18}}, {"branches": 6, "range_cm-1": [826, 849], "kinetic_energy_percent": {"O": 79, "N": 21}}, {"branches": 2, "range_cm-1": [1267, 1318], "kinetic_energy_percent": {"N": 63, "O": 37}}, {"branches": 10, "range_cm-1": [1327, 1391], "kinetic_energy_percent": {"N": 57, "O": 43}}], "zero_point_energy_meV_per_atom": 80.5, "vibrational_free_energy_meV_per_atom": {"50 K": 79, "100 K": 75, "200 K": 57, "298 K": 31, "600 K": -82, "1000 K": -283}, "vibrational_entropy_J_per_K_mol_atoms": {"50 K": 5.2, "100 K": 11.9, "200 K": 21.8, "298 K": 28.6, "600 K": 42.5, "1000 K": 54.0}, "isochoric_heat_capacity_J_per_K_mol_atoms": {"50 K": 7.1, "100 K": 12.2, "200 K": 16.1, "298 K": 18.0, "600 K": 21.5, "1000 K": 23.4}, "isochoric_specific_heat_at_298_K_J_per_g_K": 0.414, "mean_on_site_force_constant_N_per_m": {"Tl": 16, "Pb": 79, "Cu": 137, "N": 645, "O": 346}, "rms_displacement_along_one_axis_at_298_K_Å": {"Tl": 0.206, "Pb": 0.117, "Cu": 0.119, "N": 0.133, "O": 0.163}, "rms_displacement_along_one_axis_at_0_K_Å": {"Tl": 0.053, "Pb": 0.038, "Cu": 0.048, "N": 0.066, "O": 0.079}, "rms_displacement_by_axis_at_298_K_Å": {"Tl": {"a": 0.22, "b": 0.189, "c": 0.207}, "Pb": {"a": 0.115, "b": 0.116, "c": 0.121}, "Cu": {"a": 0.102, "b": 0.11, "c": 0.142}, "N": {"a": 0.136, "b": 0.129, "c": 0.135}, "O": {"a": 0.161, "b": 0.155, "c": 0.173}}}, "structure": {"cell": {"a": 10.504, "b": 10.538, "c": 11.065}, "sites": [["Tl", "8f", 0.25, 0.25, 0.25], ["Pb", "4a", 0, 0, 0], ["Cu", "4b", 0, 0, 0.5], ["N", "8g", 0.3063, 0, 0], ["N", "8h", 0, 0.3061, 0], ["N", "8i", 0, 0, 0.2898], ["O", "16m", 0, 0.1009, 0.2302], ["O", "16n", 0.2457, 0, 0.0964], ["O", "16o", 0.1015, 0.2457, 0]], "relaxed_in": "r²SCAN", "starting_structure": "a measured one from the Crystallography Open Database"}, "ground_state": {"method": "r²SCAN", "program": "dft", "energy_above_hull_meV_per_atom": 130, "magnetic_order": "ferromagnetic", "kind_of_order_is_decided_in_this_method": false}, "notes_on_the_results": {"notes": ["For the interpolation, each force constant, apart from the dipoles' part, which is summed by Ewald's method, is shared among its pair's periodic images, with weights that fall as the seventh power of their distance, and the shares are then adjusted to meet Born and Huang's conditions of rotational invariance and zero stress. That leaves the modes at the superlattice's own wavevectors as they were calculated.", "The optical frequencies at Γ are without the shift of the longitudinal modes, which takes none above the highest.", "The zone's boundary is listed only where a wave doubles the cell. The softest mode there has 97% of its kinetic energy on Tl, and moves the atoms mostly along a. Tl moves furthest.", "The forces are those of its calculated ferromagnetic order at 0 K.", "The dispersion's lines are in the reciprocal axes of the conventional cell, and run from Γ up to the wave that doubles the primitive cell. A point with * is interpolated, which is least sure for the lowest branches, and can make a real mode imaginary, or an imaginary one real. At ζ = 0 the longitudinal modes have their shift for that direction.", "The remaining notes are on the crystal's structure and ground state.", "The crystal's relaxation began in space group Fm-3 with 22 atoms in the primitive cell, and didn't keep that symmetry.", "The magnetic order is undecided, since the lowest states are too close to rank with confidence. The spins lie 7.4 Å or more apart and hardly couple, so they would be paramagnetic at all but the lowest temperatures.", "Without a U, the gap in r²SCAN of a compound with moments on an open d shell can be several times too narrow."]}, "run_times": {"this_property": ["r²SCAN single point, 89 runs (spin-polarised): from 21 s (22 atoms, 6×6×6 k-mesh) to 3.7 min (44 atoms, 108 k-points) on 16 vCPUs, summing to 3.0 h.", "PBEsol+U single point, 4 runs (22 atoms, spin-polarised): from 10 s to 14 s (both of those: 3×3×3 k-mesh) on 4 vCPUs (AMD EPYC), summing to 45 s.", "PBEsol+U single point (22 atoms, 128 k-points, spin-polarised): 13 s on 16 vCPUs (AMD EPYC).", "PBEsol+U search for the lowest filling of the orbitals, 2 runs (22 atoms, 2×2×2 k-mesh, spin-polarised, light settings): 10 to 46 s each on 4 vCPUs (AMD EPYC).", "PBEsol+U relaxation, 2 runs (22 atoms, spin-polarised): 13 s (5×5×5 k-mesh, 2 steps) and 21 s (4×4×4 k-mesh, 7 steps) on 16 vCPUs (AMD EPYC).", "PBEsol+U single point with band energies, 3 runs (22 atoms, 5×5×5 k-mesh, spin-polarised): from 14 s (bands at 10 k-points) to 22 s (bands at 90 k-points) on 16 vCPUs (AMD EPYC), summing to 51 s.", "PBEsol+U DFPT permittivity and Born charges with their ground state (22 atoms, 5×5×5 k-mesh, further k-points of its own for the field's response, spin-polarised): 3.1 min on 16 vCPUs (AMD EPYC).", "phonopy, phonon spectrum and thermal properties from given force constants (22 atoms): 8 s on 4 vCPUs (AMD EPYC).", "phonopy, phonon spectrum and thermal properties from given force constants (22 atoms): 96 s on 1 vCPU (Intel Xeon).", "phonopy, phonon density of states from given force constants (22 atoms): 34 s on 1 vCPU (Intel Xeon).", "phonopy, phonon dispersion from given force constants (22 atoms): 1 s on 1 vCPU (Intel Xeon).", "Together these used 50 vCPU-hours."]}}